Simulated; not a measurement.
{"formula": "SrNi4Sn2", "space_group": "I4/mcm", "property": "optical response and colour of a metal", "method": {"name": "r²SCAN", "program": "dft", "known_error": "In our tests on 21 metals, its reflectance near 633 nm missed the measured one by 4 percentage points in the median, but by 19 to 28 in copper, TiN and AuAl₂, and in an earlier test by 38 in VN."}, "notes": ["The spectrum is that of independent particles, without local fields or spin–orbit coupling. The free electrons' damping isn't calculated, but taken as 0.1 eV. The transitions between bands are smeared by 0.1 eV, and their lifetimes, which would smooth peaks and dips, are left out.", "A reflectance is a flat surface's at normal incidence, and the colour is that of its mirror reflection in daylight. They and ε are means over polarisations. The film is free-standing and has that mean ε, and the sunlight is AM1.5G. The sphere is far smaller than the wavelength, and a value for a range is a mean over photon energy. The dip is the lowest clear local minimum from 390 to 750 nm, and its place is only rough.", "The lowest plasmon is taken as the first energy at which ε₁ rises through zero with an ε₂ under 2, or under 5 if that zero is sharp. The strongest peak of energy loss can lie far higher. Over 8 eV ε₁ often grazes zero, so the plasmon can be many eV wide, and another zero could have counted. Its energy hasn't been tested against measurement."], "values": {"unscreened_plasma_energy_of_free_electrons_eV": 3.41, "least_unscreened_plasma_energy_over_polarisations_eV": 3.13, "polarisation_of_plasmon_and_onset": "along c", "lowest_plasmon_eV": 14.15, "interband_onset_eV": null, "reflectance_percent": {"450 nm": 37, "550 nm": 39, "633 nm": 43, "650 nm": 44}, "permittivity_at_633_nm": {"ε1": -1.0, "ε2": 9.3}, "dip_in_reflectance": {"wavelength_nm": 470, "reflectance_percent": 37}, "interband_ε2": {"0.5 eV": 65, "0.75 eV": 41, "1 eV": 29, "1.25 eV": 21, "1.5 eV": 16, "2 eV": 9.2, "3 eV": 10, "5 eV": 7.6}, "plasmonic_quality_−ε1/ε2_at_633_nm": 0.11, "colour_CIELAB": {"L*": 69, "a*": 2, "b*": 3, "C*": 4}, "sunlight_absorbed_by_an_opaque_piece_percent": 45, "daylight_through_a_10_nm_film_percent": 42, "width_of_hyperbolic_range_eV": 0.0, "absorption_of_a_small_sphere_in_water_um2_per_um3": {"400 to 700 nm": 21, "700 to 1350 nm": 8.0}, "mean_interband_ε2_from_800_to_2500_nm": 32}, "structure": {"cell": {"a": 7.839, "c": 7.718}, "sites": [["Sr", "4a", 0, 0, 0.25], ["Ni", "16l", 0.1345, 0.6345, 0.1615], ["Sn", "8h", 0.3392, 0.8392, 0]], "relaxed_in": "r²SCAN", "starting_structure": "a calculated one from the Materials Project"}, "ground_state": {"method": "r²SCAN", "program": "dft", "energy_above_hull_meV_per_atom": 17, "magnetic_order": "none"}, "notes_on_the_results": {"notes": ["The free electrons' plasma energy is 3.41 eV (3.1 across c and 3.9 along c). The plasmon is given for light polarised along c, where the crystal conducts best. That polarisation's ε₁ first rises through zero at 1.88 eV, but with an ε₂ of 6.2 that is too damped to count as a plasmon. The lowest zero that is sharp, or has little loss, is the plasmon at 14.15 eV.", "For light polarised along c, the ε₂ of the transitions between bands is already over 1 at 0.3 eV, the lowest energy that is looked at, so no onset is given. A clear window, in which it stays under 1 just above the plasmon, is looked for only where the plasmon lies under 5 eV.", "At 633 nm, by axis, ε is −2.4 + 10i across c and 1.7 + 6.9i along c. Depending on the polarisation, it reflects 48% across c and 32% along c, a contrast of 17 points by the unrounded values.", "The absorption of a small sphere of it in water has no strong, clear peak between 0.5 and 5 eV, but rises to 60 μm² per μm³ by 5 eV. The sphere's plasmon needs ε₁ near −3.5 and a small ε₂.", "From 3.45 eV to 3.91 eV, ε₁ is negative for one polarisation and positive for another, and that is the widest of several such stretches. But to count as hyperbolic it has to be larger in size than ε₂ in both, and no such range is 0.05 eV wide. Within that stretch it comes nearest at 3.72 eV, where ε is 2.2 + 11i across c and −0.92 + 9.1i along c."]}, "run_times": {"this_property": ["r²SCAN single point with independent-particle optics (14 atoms, 256 k-points, 121 empty bands): 29 min on 4 vCPUs (AMD EPYC)."]}}